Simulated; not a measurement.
{"material": "amorphous Ge₄₄Te₅₆", "family": "infrared chalcogenide glasses", "design": {"base": "Te", "second": "Ge", "second_percent": 44, "third": null, "third_percent": 0, "fourth": null, "fourth_percent": 0}, "nominal_atomic_percent": {"Ge": 44.0, "Te": 56.0}, "method": "One cell of this glass, which learned potentials quenched from the melt and DFT then relaxed. One cell's values scatter about the glass's. The melts were cooled under a load, which was chosen to bring six trial glasses near their measured densities. So fast a quench leaves more disorder than a real glass has, and the composition may really crystallise or unmix. VASP then calculated the cells in r²SCAN+rVV10 at one k-point, without spin. A cell counts as relaxed if no force is over 0.15 eV/Å. A learned potential proposes how the ions follow a strain or a field, and directions in which it slides are pinned. That can leave one cell's modulus a fifth too high. The moduli are Voigt's averages, an upper bound. Neighbours are counted within 0.4 Å of the sum of their covalent radii but not across four-membered rings, and their means are over the atoms. The mean bond length averages each kind of bond's median. The formation energy is from the elements' crystals and molecules, whose runs had their own cutoff and k-meshes, with no correction. The electrons' responses are plain r²SCAN's. The spectrum is of independent electrons on a finer mesh, with the empty bands raised by HSE06's shift. Tauc's line is fitted where α is 100,000 to 400,000 per cm. The index is at 1550 nm, from that spectrum alone. The index leaves out the defects' absorption, below the Tauc gap or under 0.25 eV in r²SCAN. A nearly gapless cell's index can be a fifth from the others'.", "check_against_measurements": {"summary": "Against measurements on chalcogenide films and glasses, this method's mean error, and its root-mean-square error in a change, were: density 3% low and 4% (32 cases, and 1 with no value); Young's modulus 14% low and 20% (32 cases); index 7% high and 11% (18 cases); dielectric constant κ 4% high and 24% (8 cases, and 2 with no value); Tauc gap 22% low and 29% (27 cases). Over amorphous materials of all sorts, they were 1% high and 2% for 50 bond lengths, and 1% high and 13% for 53 coordination numbers. Between like materials the Tauc gap did no better than predicting no change. There were too few cases to judge dielectric constant κ. No formation energy or thermal conductivity was compared.", "properties": {"density": {"bar": "met", "least_change_taken_as_resolved": "10%"}, "Young's modulus": {"bar": "missed, with an error in a change of 20%, against a bar of 13% and 44% for predicting no change", "least_change_taken_as_resolved": "22%"}, "refractive index": {"bar": "missed, with an error in a change of 11%, against a bar of 3.5% and 22% for predicting no change", "least_change_taken_as_resolved": "13%"}, "mean bond length": {"bar": "missed, with an error in a change of 2.7% among films, against a bar of 2% and 22% for predicting no change", "least_change_taken_as_resolved": "4%"}, "mean coordination number": {"bar": "missed, with an error in a change of 13% (15% among films), against a bar of 10% and 69% for predicting no change", "least_change_taken_as_resolved": "17%"}}, "failed": {"Tauc gap, between like materials": "an error in a change of 29%, against a bar of 9% and 24% for predicting no change"}}, "atoms_in_the_cell": {"Ge": 44, "Te": 56}, "density_g_per_cm3": 5.327, "youngs_modulus_gpa": 22.381, "mean_coordination": 2.92, "mean_bond_length_angstrom": 2.682, "formation_energy_ev_per_atom": 0.065, "bulk_modulus_gpa": 18.687, "shear_modulus_gpa": 8.606, "failures": [], "structure_from_the_learned_potential": {"cubic_cell_side_angstrom": 14.66, "positions_angstrom": {"Ge": [[13.875, 8.471, 13.917], [9.148, 2.986, 9.742], [10.173, 12.371, 7.886], [6.804, 13.834, 11.395], [6.471, 0.526, 0.225], [6.682, 7.975, 10.915], [1.989, 11.207, 13.342], [12.953, 13.581, 1.739], [5.985, 6.077, 4.377], [2.133, 4.205, 4.793], [1.428, 8.158, 2.434], [13.279, 8.886, 9.481], [0.704, 14.231, 8.594], [10.969, 12.681, 5.558], [5.271, 8.736, 12.83], [3.633, 12.128, 6.183], [5.319, 11.01, 13.873], [8.451, 2.533, 2.637], [5.158, 9.718, 3.55], [4.462, 3.3, 0.373], [13.6, 5.3, 7.836], [4.572, 13.048, 2.297], [3.397, 2.307, 8.517], [12.196, 1.844, 7.255], [11.896, 6.208, 2.468], [12.591, 11.188, 2.302], [3.738, 8.405, 6.77], [7.732, 6.479, 2.675], [8.911, 14.336, 8.693], [9.188, 9.811, 3.274], [2.528, 1.595, 5.104], [2.2, 2.115, 0.033], [1.196, 5.93, 8.928], [2.673, 6.447, 13.319], [14.475, 4.718, 3.725], [12.959, 2.505, 0.191], [6.724, 5.082, 8.331], [9.956, 6.545, 10.529], [0.665, 14.2, 1.915], [11.949, 5.367, 11.345], [8.305, 9.777, 10.139], [0.219, 14.254, 12.251], [2.025, 10.633, 9.332], [11.573, 0.28, 3.23]], "Te": [[10.566, 10.275, 0.956], [9.886, 7.22, 4.053], [2.762, 8.728, 11.924], [11.344, 7.526, 0.112], [12.039, 7.391, 7.657], [0.64, 3.002, 12.764], [12.916, 14.56, 9.662], [14.39, 11.569, 12.009], [11.4, 2.787, 2.551], [2.107, 13.739, 4.019], [0.246, 10.451, 1.44], [9.361, 13.644, 3.709], [7.28, 8.783, 1.542], [4.556, 0.837, 6.553], [3.696, 5.551, 3.135], [6.048, 12.099, 4.429], [4.166, 12.227, 11.877], [8.204, 11.583, 11.95], [2.192, 14.027, 14.436], [12.172, 11.885, 9.484], [0.605, 6.33, 0.33], [4.574, 10.525, 8.244], [9.478, 0.532, 11.076], [0.95, 8.459, 7.932], [11.134, 4.53, 13.619], [12.923, 14.504, 5.473], [12.246, 10.519, 4.82], [9.155, 6.097, 8.077], [5.242, 1.717, 12.973], [13.945, 7.413, 3.975], [13.973, 7.013, 11.399], [2.6, 9.94, 4.754], [10.596, 8.999, 11.117], [7.999, 6.113, 12.158], [12.397, 14.505, 14.069], [3.076, 4.915, 7.144], [12.602, 4.168, 5.639], [5.009, 6.701, 14.464], [6.993, 12.566, 0.48], [3.673, 10.513, 1.201], [8.733, 10.257, 7.586], [6.455, 13.649, 8.731], [5.308, 1.544, 2.343], [6.394, 2.937, 9.684], [2.504, 14.551, 10.382], [4.973, 6.821, 9.294], [0.83, 1.833, 7.236], [12.692, 3.543, 9.676], [6.337, 8.267, 5.697], [8.971, 1.085, 0.432], [9.402, 1.79, 7.198], [0.469, 2.151, 2.116], [2.848, 4.353, 11.707], [6.599, 4.083, 5.854], [0.824, 12.047, 7.245], [8.038, 4.593, 0.978]]}}, "structure_relaxed_by_dft": {"cubic_cell_side_angstrom": 14.772, "positions_angstrom": {"Ge": [[13.986, 8.547, 13.936], [9.201, 3.05, 9.885], [10.153, 12.486, 7.985], [6.923, 13.992, 11.639], [6.428, 0.584, 0.108], [6.804, 8.078, 11.03], [1.963, 11.126, 13.391], [13.02, 13.572, 1.93], [6.093, 6.119, 4.42], [2.109, 4.263, 4.721], [1.484, 8.338, 2.484], [13.675, 9.003, 9.473], [0.653, 14.286, 8.642], [11.0, 12.718, 5.674], [5.389, 8.797, 12.993], [3.66, 12.24, 6.19], [5.273, 11.1, 14.056], [8.47, 2.446, 2.484], [5.22, 9.815, 3.58], [4.31, 3.355, 0.247], [13.716, 5.361, 7.761], [4.792, 13.175, 2.405], [3.318, 2.401, 8.562], [12.254, 1.77, 7.4], [12.094, 6.288, 2.476], [12.651, 11.195, 2.496], [3.895, 8.528, 6.806], [7.88, 6.507, 2.734], [8.926, 14.49, 8.791], [9.227, 9.84, 3.28], [2.598, 1.656, 5.156], [2.071, 2.13, 14.757], [1.216, 5.775, 8.896], [2.733, 6.542, 13.455], [14.479, 4.834, 3.7], [12.931, 2.175, 0.149], [6.833, 5.176, 8.463], [10.111, 6.684, 10.553], [0.638, 14.272, 1.973], [12.122, 5.489, 11.334], [8.355, 9.922, 10.248], [0.231, 14.368, 12.411], [2.042, 10.606, 9.318], [11.625, 0.229, 3.327]], "Te": [[10.683, 10.375, 1.026], [10.054, 7.286, 4.083], [2.904, 8.771, 11.961], [11.449, 7.559, 0.016], [12.225, 7.507, 7.77], [0.516, 3.023, 12.818], [12.929, 14.644, 9.647], [14.604, 11.717, 11.913], [11.373, 2.653, 2.468], [2.209, 13.982, 4.065], [0.131, 10.519, 1.457], [9.383, 13.771, 3.863], [7.379, 8.758, 1.524], [4.58, 0.92, 6.669], [3.8, 5.592, 3.142], [6.156, 12.183, 4.59], [4.094, 12.216, 12.004], [8.239, 11.662, 12.15], [2.171, 14.181, 14.559], [12.16, 11.94, 9.55], [0.689, 6.47, 0.369], [4.614, 10.654, 8.281], [9.47, 0.532, 11.216], [1.109, 8.346, 7.906], [11.514, 4.746, 13.72], [12.973, 14.507, 5.581], [12.228, 10.492, 4.996], [9.281, 6.067, 8.15], [4.989, 1.637, 13.018], [14.087, 7.547, 4.031], [14.194, 7.076, 11.443], [2.608, 10.074, 4.825], [10.708, 9.161, 11.082], [8.179, 6.218, 12.233], [12.444, 14.278, 14.321], [3.125, 4.888, 7.073], [12.661, 4.171, 5.63], [5.156, 6.563, 14.408], [6.996, 12.751, 0.445], [3.656, 10.791, 1.292], [8.608, 10.436, 7.678], [6.456, 13.826, 8.977], [5.315, 1.62, 2.245], [6.493, 3.077, 9.898], [2.379, 14.689, 10.49], [5.072, 6.933, 9.377], [0.841, 1.824, 7.269], [12.801, 3.617, 9.666], [6.475, 8.325, 5.712], [8.951, 1.139, 0.176], [9.469, 1.856, 7.31], [0.262, 2.102, 2.052], [2.802, 4.373, 11.961], [6.724, 4.184, 5.993], [0.82, 12.08, 7.264], [8.294, 4.685, 0.993]]}}, "run_times": ["melt and quench on a learned NEP in LAMMPS, and an anneal on PET-MAD-S 1.6, 6 runs (100 atoms): 686 to 1,038 s each on 4 vCPUs (Intel Xeon).", "r²SCAN+rVV10 relaxation in VASP, 6 runs (100 atoms): 483 to 2,418 s each on 16 vCPUs (AMD EPYC, Intel Xeon).", "r²SCAN response to a field in VASP, 2 runs (100 atoms): 1,969 to 2,316 s each on 16 vCPUs (AMD EPYC).", "r²SCAN+rVV10 force constants in VASP, 2 runs (100 atoms): 620 to 768 s each on 16 vCPUs (AMD EPYC).", "r²SCAN+rVV10 elastic constants in VASP, 6 runs (100 atoms): 798 to 1,278 s each on 16 vCPUs (AMD EPYC, Intel Xeon).", "HSE06 levels in VASP, 4 runs (100 atoms): 149 to 255 s each on 16 vCPUs (AMD EPYC, Intel Xeon).", "r²SCAN optical spectrum in VASP, 4 runs (100 atoms): 328 to 815 s each on 16 vCPUs (AMD EPYC, Intel Xeon).", "r²SCAN response to a field in VASP, with no result, 2 runs: 54 to 55 s each on 16 vCPUs (Intel Xeon)."]}